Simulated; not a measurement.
{"formula": "Ba2TiO4", "space_group": "P2_1/c", "property": "point defect", "of": {"defect": "interstitial O"}, "method": {"name": "HSE06 supercell at one k-point, with the atoms relaxed from where r²SCAN left them after a search in PBEsol, and corrected for its size, with r²SCAN's changes of energy in a larger supercell of 112 atoms", "program": "VASP 6.6.1, with our DFT code for the band gap and the permittivities, and pydefect 0.10.1 for the correction", "known_error": "This sort of defect wasn't checked systematically, but donors' levels deeper than 0.1 eV were 0.3 eV from measured ones on average, and anion vacancies' 0.5 eV; those tests had no larger supercell and no relaxation in the hybrid."}, "notes": ["Charges from +2 to −2 were calculated, in a supercell of 56 atoms whose images lie 9.8 Å apart. There, at one mean-value k-point, away from Γ, VASP relaxed 64 defect structures with PBEsol, and then, with r²SCAN, the best at each charge that the defect held. A relaxation stops, often at its first step in the second functional, once it is predicted to gain under 4 meV more in the first or 8 meV in the second, and that gain is counted. One that runs out of steps may have up to 50 meV left. The size correction (after Kumagai and Oba) uses a static permittivity of 13.0 to 16.5 by axis.", "Each charge's spin was chosen at a k-point that splits degenerate levels, and in PBEsol unless another came close there, so a higher one may be the true one. Only its likeliest places were calculated, so a lower one may have been missed. Only the nearest neighbours are listed, so longer bonds may be left out.", "The remaining notes are on the crystal's structure and ground state.", "In a wide-gap oxide of Ti, V, Nb, Ta, Mo or W, the gap in r²SCAN is typically 0 to 15% below the measured edge of absorption, by our tests."], "caution": "Some of these results are doubtful; see the notes after them.", "structure": {"cell": {"a": 6.148, "b": 7.682, "c": 11.873, "beta": 117.45}, "sites": [["Ba", "4e", 0.0251, -0.0011, 0.3007], ["Ba", "4e", 0.3069, 0.1594, 0.0743], ["Ti", "4e", 0.3434, 0.72, 0.0828], ["O", "4e", 0.1424, 0.6755, 0.6375], ["O", "4e", 0.2591, 0.6813, 0.4281], ["O", "4e", 0.2791, 0.0091, 0.5655], ["O", "4e", 0.3336, 0.2397, 0.8116]], "relaxed_in": "r²SCAN", "starting_structure": "a measured one from the Crystallography Open Database"}, "values": {"host_band_gap_eV": 5.76, "stable_charges": [2, 1, 0, -2], "transition_levels": [{"charges": "+2/+1", "above_valence_band_eV": 0.56, "below_conduction_band_eV": 5.2}, {"charges": "+1/0", "above_valence_band_eV": 0.67, "below_conduction_band_eV": 5.1}, {"charges": "0/-2", "above_valence_band_eV": 2.62, "below_conduction_band_eV": 3.15}]}, "ground_state": {"method": "r²SCAN", "program": "our DFT code", "energy_above_hull_meV_per_atom": 0, "magnetic_order": "none"}, "notes_on_the_results": {"notes": ["VASP then relaxed the perfect cell and five of the defect's structures in HSE06, on the same lattice. The perfect cell's atoms moved by up to 0.03 Å, which gained 0.06 eV, and the defect's structures were given the same moves beforehand. The valence-band top is the perfect cell's highest level, moved by r²SCAN's step from its k-point to the true top. The gap of 5.76 eV is HSE06's by our DFT code on r²SCAN's structure, plus the 0.03 eV by which relaxing widened it at the cell's k-point.", "With r²SCAN, VASP also relaxed the states that are stable or nearly so in a larger supercell, of 112 atoms whose images lie 13.1 Å apart, and corrected them likewise. That changed their energies by −0.02 eV at +2, −0.01 eV at +1, 0.00 eV at 0, −0.04 eV at −1 and −0.04 eV at −2. HSE06 wasn't run in that cell, and its energies at those charges are given the same changes.", "As the Fermi level rises through the gap, the defect's charge goes from +2 to +1, then 0, then −2. (+2/+1) lies 0.56 eV above the valence-band top and 5.20 eV below the conduction-band bottom. (+1/0) lies 0.67 eV above the valence-band top and 5.10 eV below the conduction-band bottom. (0/−2) lies 2.62 eV above the valence-band top and 3.15 eV below the conduction-band bottom. It takes more than one electron at once (negative U), and there the charge −1 lies 0.27 eV higher.", "Counting from the valence-band top, the study from r²SCAN's energies, in HSE06's gap of 5.73 eV on r²SCAN's structure, has (+2/+1) at 0.20 eV; (+1/0) at 0.80 eV; (0/−2) at 2.49 eV.", "At a charge of −2, it has 1 Ti at 1.85 Å and 3 Ba at 2.51 to 2.57 Å, and one O atom has moved 1.4 Å away from it. At a charge of 0, it has 1 O at 1.47 Å. At a charge of +1, with one unpaired electron and 85% of the atoms' spin on two O, it has 1 O at 1.34 Å. At a charge of +2, it has 2 O at 1.44 Å, and one O atom has moved 1.0 Å towards it.", "The defect's own relaxation in HSE06 gained 0.08 eV at +2, 0.13 eV at +1, 0.05 eV at 0, 0.04 eV at −1 and 0.03 eV at −2.", "The following capture's numbers are only for information, and aren't settled, since one of its two states isn't counted as stable. At a charge of −1 the defect can capture a hole from the valence-band top, which frees 2.89 eV. The atoms then rearrange, by 30.1 amu^½ Å in mass-weighted distance, and give 2.84 eV to phonons, so the emission peaks at 0.04 eV. Of that relaxation, 0.36 eV is the correction for the cell's size, mostly for the ions' polarisation beyond it. The motion and its forces are only those within the cell. An atom moves by 1.5 Å or more, so that distance is too long if a like site lies nearer. By the forces that set off that motion, the phonons' mean energy is 32 meV, and so the Huang–Rhys factor is 89. That makes the band 0.71 eV wide at half its height in the cold, and 0.96 eV at 300 K. The two states' parabolas cross 0.00 eV up, which is the classical barrier to capture without light. Any error in HSE06's gap passes into these energies. This capture is at the level (0/−1), 2.89 eV above the valence-band top and 2.88 eV below the conduction-band bottom. That isn't among the levels above, since the state at a charge of −1 misses being stable by 0.27 eV where it comes nearest. In that state, with one unpaired electron and 88% of the atoms' spin on two O, it has 1 Ti at 1.91 Å, 1 O at 2.14 Å and 3 Ba at 2.59 to 2.75 Å, and one O atom has moved 1.2 Å away from it.", "At a charge of −2 at least one starting structure didn't settle, or rearranged the whole cell, and is left out.", "The charge +1 is stable by only 0.05 eV, which is within this method's error, so it may not be stable at all. In the study in r²SCAN, the last hole at a charge of +2 and +1 is bound hardly more deeply, if at all, than one that traps itself in the perfect crystal, which gains 0.72 eV with its self-interaction avoided. So it may belong or pass to the host, and those charges may not be stable. In such a compound of Ti, HSE06's gap may be too wide as well as too narrow, and the levels' depths err with it."]}, "run_times": {"this_property": ["Our DFT code, r²SCAN single point (28 atoms, 24 k-points): 14 s on 4 vCPUs (AMD EPYC).", "Our DFT code, HSE06 single point with band energies (28 atoms, 12 k-points, bands at 7 k-points): 4.8 min on 16 vCPUs (AMD EPYC).", "Our DFT code, r²SCAN single point with band energies (28 atoms, 40 k-points, bands at 4 k-points): 10 s on 16 vCPUs (AMD EPYC).", "Our DFT code, r²SCAN DFPT Γ-point phonons, permittivity and Born charges with their ground state (28 atoms, 24 k-points, further k-points of its own for the field's response): 1.8 min on 16 vCPUs (AMD EPYC).", "pydefect, finite-size charge corrections, 57 runs: 2 to 3 s each on 4 vCPUs, summing to 2.1 min.", "Its runs, timed or not, include those on the perfect crystal, and the semilocal search for the defect's structures."]}}